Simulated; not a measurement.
{"material": "amorphous Ta₆₄Al₃₆ oxide", "family": "amorphous high-κ oxides", "design": {"base": "Ta", "second": "Al", "second_percent": 36, "third": null, "third_percent": 0, "fourth": null, "fourth_percent": 0, "nitrogen": 0}, "nominal_atomic_percent": {"Al": 11.46, "O": 68.15, "Ta": 20.38}, "method": "One cell of this glass, which learned potentials quenched from the melt and DFT then relaxed. One cell's values scatter about the glass's. Springs kept the hot anions from pairing. So fast a quench leaves more disorder than a real glass has, and the composition may really crystallise or unmix. VASP then calculated the cells in r²SCAN+rVV10 at one k-point, without spin. A cell counts as relaxed if no force is over 0.15 eV/Å. A learned potential proposes how the ions follow a strain or a field, and directions in which it slides are pinned. That can leave one cell's modulus a fifth too high. The moduli are Voigt's averages, an upper bound. Neighbours are counted within 1.32 times the cation's usual distance to its three nearest anions, and their means are over the cations. The mean bond length averages each kind of bond's median. The formation energy is from the elements' crystals and molecules, whose runs had their own cutoff and k-meshes, with no correction. The electrons' responses are plain r²SCAN's. The spectrum is of independent electrons on a finer mesh, with the empty bands raised by HSE06's shift. Tauc's line is fitted where α is 30,000 to 200,000 per cm, and no gap is given where it ends well below the cells' lowest transitions. The index is at 633 nm, from ε∞ in a finite field, with that spectrum's dispersion.", "check_against_measurements": {"summary": "Against measurements on dense films and bulk glasses of oxides and oxynitrides, this method's mean error, and its root-mean-square error in a change, were: density 1% low and 5% (45 cases); Young's modulus 18% low and 21% (29 cases); index 1% high and 3% (34 cases); dielectric constant κ 3% low and 37% (76 cases); Tauc gap 13% low and 23% (31 cases, and 1 with no value). Over amorphous materials of all sorts, they were 1% high and 2% for 50 bond lengths, and 1% high and 13% for 53 coordination numbers. No formation energy or thermal conductivity was compared.", "properties": {"density": {"bar": "met", "least_change_taken_as_resolved": "12%"}, "Young's modulus": {"bar": "missed, with an error in a change of 21% (23% among films), against a bar of 11% and 64% for predicting no change", "least_change_taken_as_resolved": "26%"}, "refractive index": {"bar": "missed, with an error in a change of 4.1% among films, against a bar of 3.5% and 19% for predicting no change", "least_change_taken_as_resolved": "7%"}, "dielectric constant κ": {"bar": "missed, with an error in a change of 37% (45% among films), against a bar of 15% and 90% for predicting no change", "least_change_taken_as_resolved": "57%"}, "Tauc gap": {"bar": "missed, with an error in a change of 23%, against a bar of 9% and 39% for predicting no change", "least_change_taken_as_resolved": "26%"}, "mean bond length": {"bar": "missed, with an error in a change of 2.7% among films, against a bar of 2% and 22% for predicting no change", "least_change_taken_as_resolved": "4%"}, "mean coordination number": {"bar": "missed, with an error in a change of 13% (15% among films), against a bar of 10% and 69% for predicting no change", "least_change_taken_as_resolved": "17%"}}}, "atoms_in_the_cell": {"Al": 11, "O": 69, "Ta": 21}, "density_g_per_cm3": 6.529, "mean_coordination": 5.25, "mean_bond_length_angstrom": 1.919, "formation_energy_ev_per_atom": -3.077, "static_dielectric_constant": 16.814, "refractive_index": 1.979, "tauc_gap_ev": 4.783, "electronic_dielectric_constant": 3.779, "hse06_gap_between_levels_at_gamma_ev": 4.68, "failures": ["It gave no elastic constants. They came out unstable, which this method's noise can cause."], "structure_from_the_learned_potential": {"cubic_cell_side_angstrom": 11.03, "positions_angstrom": {"Al": [[7.556, 1.103, 1.753], [10.342, 2.702, 6.002], [10.331, 5.841, 2.751], [0.755, 6.384, 8.636], [5.529, 10.419, 3.719], [5.064, 2.256, 5.144], [2.041, 3.386, 1.191], [9.794, 7.808, 5.178], [10.296, 10.697, 7.113], [7.071, 4.587, 10.961], [9.941, 8.335, 1.925]], "O": [[4.224, 9.252, 3.9], [10.938, 9.564, 2.841], [0.924, 3.392, 5.746], [4.983, 6.788, 8.881], [8.491, 0.336, 6.949], [9.269, 1.917, 1.446], [3.043, 10.85, 2.226], [5.052, 9.352, 0.866], [3.733, 0.572, 10.796], [1.835, 8.609, 4.783], [10.982, 6.741, 1.345], [5.659, 5.288, 6.691], [7.52, 2.243, 3.167], [0.424, 4.878, 3.669], [9.953, 2.393, 4.324], [10.092, 8.979, 0.275], [0.126, 3.218, 9.271], [8.136, 8.29, 1.785], [5.46, 3.682, 4.192], [6.915, 8.527, 10.147], [10.825, 6.539, 5.861], [3.355, 11.009, 6.892], [2.25, 7.766, 2.424], [2.18, 2.182, 7.838], [3.629, 2.492, 1.715], [2.729, 3.122, 10.541], [9.904, 7.34, 3.491], [1.43, 7.89, 8.127], [1.545, 9.698, 0.85], [1.909, 10.115, 9.533], [6.181, 1.92, 0.947], [3.828, 8.32, 6.76], [7.017, 3.51, 8.232], [6.557, 8.047, 7.073], [8.691, 3.981, 10.548], [7.176, 5.664, 9.547], [7.723, 5.231, 4.515], [3.03, 7.793, 10.94], [8.699, 1.678, 9.268], [1.797, 0.269, 4.349], [10.276, 10.157, 8.78], [9.665, 9.348, 6.104], [6.686, 4.824, 1.601], [10.11, 6.02, 8.88], [10.997, 0.904, 10.903], [8.0, 7.939, 5.194], [5.322, 6.973, 4.638], [6.729, 10.635, 2.472], [8.134, 6.013, 7.078], [3.801, 4.229, 8.386], [4.139, 9.451, 9.179], [1.404, 5.138, 7.544], [2.744, 6.03, 5.068], [5.692, 1.476, 9.346], [6.566, 10.268, 5.118], [9.446, 3.661, 7.119], [3.238, 2.216, 5.159], [6.59, 10.285, 8.01], [1.088, 10.268, 6.875], [2.516, 5.069, 1.522], [1.54, 5.7, 10.078], [10.991, 1.211, 6.595], [9.226, 4.481, 2.502], [5.463, 3.969, 10.378], [1.364, 2.451, 2.742], [7.927, 10.948, 0.38], [6.066, 1.803, 6.485], [0.236, 3.474, 0.857], [4.859, 1.008, 3.855]], "Ta": [[1.861, 6.608, 0.801], [1.096, 5.245, 5.475], [5.736, 8.536, 8.743], [4.726, 2.184, 10.921], [7.629, 9.653, 6.41], [7.016, 4.003, 3.233], [7.054, 1.512, 8.074], [3.602, 7.801, 4.99], [10.386, 2.951, 2.617], [6.83, 6.428, 5.656], [0.114, 10.173, 10.409], [7.031, 9.426, 0.856], [3.344, 9.765, 0.097], [2.995, 1.427, 3.237], [9.927, 2.475, 10.472], [8.738, 4.885, 8.38], [1.975, 1.053, 6.272], [5.5, 4.974, 8.532], [1.731, 9.488, 3.061], [2.487, 9.39, 7.817], [1.993, 3.72, 8.857]]}}, "structure_relaxed_by_dft": {"cubic_cell_side_angstrom": 10.977, "positions_angstrom": {"Al": [[7.546, 1.125, 1.731], [10.296, 2.658, 5.979], [10.306, 5.828, 2.793], [0.738, 6.366, 8.682], [5.571, 10.425, 3.682], [5.053, 2.27, 5.071], [2.039, 3.445, 1.19], [9.724, 7.74, 5.22], [10.247, 10.623, 7.108], [7.023, 4.576, 10.892], [9.851, 8.28, 1.953]], "O": [[4.247, 9.321, 3.911], [10.776, 9.592, 2.813], [0.97, 3.301, 5.809], [4.935, 6.754, 8.787], [8.464, 0.35, 6.914], [9.241, 1.926, 1.432], [2.917, 10.791, 2.103], [5.113, 9.474, 0.806], [3.673, 0.579, 10.705], [1.68, 8.658, 4.78], [0.038, 6.796, 1.475], [5.61, 5.234, 6.605], [7.496, 2.266, 3.148], [0.367, 4.782, 3.725], [9.915, 2.336, 4.311], [9.936, 8.908, 0.29], [0.137, 3.201, 9.231], [8.054, 8.206, 1.853], [5.419, 3.711, 4.14], [6.959, 8.437, 10.095], [10.75, 6.476, 5.896], [3.372, 10.882, 6.765], [2.501, 7.73, 2.705], [2.216, 1.988, 7.873], [3.605, 2.501, 1.675], [2.695, 3.166, 10.484], [9.845, 7.31, 3.54], [1.374, 7.847, 8.086], [1.514, 9.243, 0.894], [1.896, 9.946, 9.56], [6.152, 1.914, 0.925], [3.632, 8.196, 6.525], [7.002, 3.505, 8.178], [6.414, 8.037, 6.978], [8.628, 3.927, 10.499], [7.129, 5.643, 9.479], [7.693, 5.23, 4.51], [3.338, 7.72, 0.063], [8.678, 1.669, 9.198], [1.741, 0.274, 4.268], [10.175, 10.08, 8.766], [9.621, 9.281, 6.117], [6.636, 4.86, 1.573], [10.046, 5.991, 8.891], [0.004, 0.841, 10.867], [7.933, 7.935, 5.168], [5.248, 6.923, 4.499], [6.798, 10.6, 2.465], [8.075, 6.049, 7.031], [3.791, 4.118, 8.275], [4.116, 9.383, 9.096], [1.396, 5.105, 7.601], [2.674, 5.938, 5.018], [5.663, 1.478, 9.269], [6.569, 10.331, 5.096], [9.403, 3.67, 7.036], [3.231, 2.165, 5.102], [6.585, 10.236, 7.997], [1.088, 10.214, 6.892], [2.503, 5.11, 1.596], [1.52, 5.904, 10.178], [10.935, 1.176, 6.581], [9.176, 4.493, 2.484], [5.412, 3.973, 10.314], [1.378, 2.485, 2.732], [7.949, 10.936, 0.345], [6.04, 1.805, 6.417], [0.236, 3.475, 0.855], [4.864, 1.054, 3.732]], "Ta": [[1.959, 6.708, 0.888], [1.075, 5.183, 5.531], [5.741, 8.497, 8.719], [4.703, 2.169, 10.825], [7.587, 9.605, 6.361], [6.992, 4.03, 3.192], [7.044, 1.505, 7.998], [3.48, 7.74, 4.664], [10.353, 2.968, 2.632], [6.718, 6.427, 5.591], [0.087, 10.044, 10.366], [7.08, 9.395, 0.83], [3.328, 9.702, 0.126], [2.993, 1.424, 3.168], [9.88, 2.437, 10.446], [8.679, 4.89, 8.308], [1.963, 0.996, 6.22], [5.457, 4.947, 8.46], [1.61, 9.507, 3.078], [2.526, 9.263, 7.722], [1.993, 3.583, 8.752]]}}, "run_times": ["melt and quench on the learned potential PET-MAD-S 1.6, 4 runs (100 to 101 atoms): 3,016 to 3,849 s each on 4 vCPUs (Intel Xeon).", "r²SCAN+rVV10 relaxation in VASP, 6 runs (100 to 101 atoms): 355 to 1,290 s each on 16 vCPUs (AMD EPYC, Intel Xeon).", "r²SCAN response to a field in VASP, 4 runs (100 to 101 atoms): 854 to 2,038 s each on 16 vCPUs (AMD EPYC, Intel Xeon).", "r²SCAN+rVV10 force constants in VASP, 4 runs (100 to 101 atoms): 520 to 728 s each on 16 vCPUs (AMD EPYC).", "r²SCAN+rVV10 elastic constants in VASP, 5 runs (100 to 101 atoms): 841 to 1,160 s each on 16 vCPUs (AMD EPYC, Intel Xeon).", "HSE06 levels in VASP, 4 runs (100 to 101 atoms): 150 to 241 s each on 16 vCPUs (AMD EPYC, Intel Xeon).", "r²SCAN optical spectrum in VASP, 4 runs (100 to 101 atoms): 477 to 1,063 s each on 16 vCPUs (AMD EPYC, Intel Xeon).", "r²SCAN response to a field in VASP (again, by damped steps, as the Born charges had missed their sum rule) (100 atoms): 4,530 s on 16 vCPUs (AMD EPYC).", "melt and quench on the learned potential PET-MAD-S 1.6 (with VASP's single points, to correct its pressure), 2 runs (100 to 101 atoms): 3,043 to 3,087 s each on 4 vCPUs (Intel Xeon).", "r²SCAN+rVV10 elastic constants in VASP, with no result: 868 s on 16 vCPUs (AMD EPYC)."]}